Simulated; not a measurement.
{"title": "Further dissociation, on bare Pt(111): first CoCp(CO)₂ dissociates at its bond to CO; and in this step the fragment gives CO to the face", "sort": "further dissociation", "process": "Steps of this sort occur in chemical vapour and atomic layer deposition. These molecules and this surface are one of many combinations that were calculated for comparison, and need not be a working process.", "equation": "Co(C₅H₅)(CO)* → Co(C₅H₅)* + CO*", "notation": "A star marks what is bound to the surface. Cp is cyclopentadienyl and CO is carbonyl.", "surface": "bare Pt(111), carrying the product of CoCp(CO)₂ → Co(C₅H₅)(CO)* + CO*. As first prepared, its Co atom was bonded to three Pt of the face's own", "molecules": ["CoCp(CO)₂, dicarbonyl(cyclopentadienyl)cobalt"], "series": [{"series": "on several surfaces: first CoCp(CO)₂ dissociates at its bond to CO; and in this step the fragment gives CO to the face", "what_changes": "the surface", "here": "bare Pt(111)"}, {"series": "on bare Pt(111): CoCp(CO)₂ loses one CO after another, the first as it arrives from the gas", "what_changes": "the number of ligands already lost", "here": 1}], "method": {"slab": "The slab was cut from the bulk crystal, with 4 atomic layers. The lowest 2 are held at the bulk's places. The cell has r²SCAN+rVV10's own lattice constants. For this record DFT relaxed all but the 32 held atoms of the slab's 79 (CoPt₆₄C₇H₅O₂), in a periodic cell of 11.10 by 11.10 Å at 120° (1.07 nm²) that is 25 Å high.", "dft": "Plane-wave PAW DFT in our DFT code, with a cutoff of 570 eV (around which the plane waves fade out), a 3×3 mesh of k-points centred on Γ, Gaussian smearing of 0.2 eV and a dipole correction. Structures were converged on r²SCAN+rVV10's own forces, to 0.03 eV/Å unless a doubt says otherwise, by our optimiser, in which a learned potential only chooses the next point. Each energy is then a single point with a search for lower electronic states, magnetic ones included. The values in rev-vdW-DF2 and RPBE are such single points on r²SCAN+rVV10's structures, and not those methods' own minima or saddles. RPBE has no dispersion term, so can put a state that dispersion binds, as it does a large adsorbed molecule, far too high.", "search": "Paths were searched with the potential PET-MAD (PET-MAD-S 1.6, learned from r²SCAN without spin), with D3(BJ) added. From 3 choices of reacting atoms it relaxed 224 poses with the bonds half made, tried to climb from 23 of them to saddles, and drove the bonds from 20 other starts, and found 43 paths, repeats included. The choices were of these sorts: towards a Pt atom bonded to one C, one Co and nine Pt; towards a Pt atom bonded to nine Pt. A second learned potential made 135 further searches for saddles. 10 of the lowest paths were then tried in DFT. The record gives one that runs downhill from the gas if there is one, and otherwise the lowest, preferring those without side reactions. Each saddle has a negative curvature in DFT, and was followed down on both sides. A lower path, or another reaction altogether, may exist.", "zero_point_terms": "They are harmonic, from the vibrations of 5 atoms at and around the reacting bonds, with all the others held. Each is for r²SCAN+rVV10's own states, and needn't suit a method whose value is between others.", "warnings": "The optimiser's points go through the program's interface for dynamics, which can warn of a trajectory's energy whenever the search jumps to an unrelated structure. A real change of electronic state at a given structure shows against its single point, and is then listed as a doubt."}, "known_errors": ["This sort of step hasn't been checked against measurements. Where 17 of our saddles' energies from the gas were set against experiments, mostly for small molecules on silicon and metals, r²SCAN+rVV10 was off by 0.38 eV on average (70% of their mean size), and too low in 16. On the same structures the error was 0.30 eV (55%) in rev-vdW-DF2, 0.28 eV (51%) in RPBE.", "In 97 random steps of this kind, searched with one potential, a second search with twice the tries found a path more than 0.1 eV lower, or one with no barrier, in 16, where barriers averaged 0.9 eV. Three slower ones hadn't ended, and neither search can find a mechanism that wasn't among its routes.", "On our structures, mostly of non-metals, VASP's single points repeated 133 of r²SCAN+rVV10's barriers to 0.008 eV on average (1% of their mean size), and 159 reaction energies to 0.012 eV (1%). A finer k-mesh moved such values by under 0.01 eV on average (under 1%), and by 0.17 eV at most.", "Energies are electronic ones, extrapolated to no smearing, with no zero-point, thermal or entropy terms and no spin–orbit coupling. They hold for this slab and coverage, and the slab's size wasn't varied for this case."], "doubts": ["Some of these results are doubtful; see the notes after them."], "reacting_bonds": {"site_and_mechanism": "towards a Pt atom bonded to one C, one Co and nine Pt (as the search began, since a pair that it drew together doesn't meet on the path)", "bonds_to_break": ["Co65–C78"], "pairs_that_the_search_drew_together": ["C78–Pt60"]}, "outcome": "One saddle was found on the path.", "values": [{"quantity": "barrier", "definition": "The energy of the saddle less that of the surface before the step.", "eV": {"r²SCAN+rVV10": 0.27, "rev-vdW-DF2": 0.35, "RPBE": 0.32}, "agreement": "The slab's 2 methods with dispersion span 0.08 eV, or 30% of r²SCAN+rVV10's value.", "zero_point_term_to_add_eV": {"r²SCAN+rVV10": -0.02}}, {"quantity": "reverse barrier", "definition": "The energy of the saddle less that of the path's end.", "eV": {"r²SCAN+rVV10": 0.59, "rev-vdW-DF2": 0.6, "RPBE": 0.62}, "agreement": "The slab's 2 methods with dispersion span 0.01 eV, or 2% of r²SCAN+rVV10's value.", "zero_point_term_to_add_eV": {"r²SCAN+rVV10": 0.0}}, {"quantity": "reaction energy", "definition": "The energy of the path's end less that of the surface before the step. It's negative where the step releases energy. The product is the minimum in which this path ends, and may not be the lowest.", "eV": {"r²SCAN+rVV10": -0.32, "rev-vdW-DF2": -0.25, "RPBE": -0.3}, "agreement": "The slab's 2 methods with dispersion agree on the sign, and span 0.07 eV, or 22% of r²SCAN+rVV10's value. RPBE, without dispersion, has the same sign as r²SCAN+rVV10.", "zero_point_term_to_add_eV": {"r²SCAN+rVV10": -0.02}}], "rate_constants": {"about": "log₁₀ of rates in s⁻¹ over one saddle at one site, by harmonic transition-state theory. Each takes its method's energies, and r²SCAN+rVV10's quantum vibrations of the atoms that the zero-point terms cover, with those under 50 cm⁻¹ raised to that. The spread is that of the methods with dispersion. It isn't the whole error, since tunnelling, other paths, anharmonic motion and the other atoms' entropy are left out. None is given where a barrier is too low for the theory, or from a molecule that the method binds by under 3kT. They haven't been checked against measurements, and aren't rates of growth or etching.", "tables": [{"of": "From the surface before the step over the saddle.", "rates": [{"celsius": 100, "log10_per_second": {"r²SCAN+rVV10": 9.3, "rev-vdW-DF2": 8.2, "RPBE": 8.7}, "spread_in_decades": 1.1}, {"celsius": 200, "log10_per_second": {"r²SCAN+rVV10": 10.1, "rev-vdW-DF2": 9.3, "RPBE": 9.6}, "spread_in_decades": 0.8}, {"celsius": 300, "log10_per_second": {"r²SCAN+rVV10": 10.6, "rev-vdW-DF2": 9.9, "RPBE": 10.2}, "spread_in_decades": 0.7}, {"celsius": 400, "log10_per_second": {"r²SCAN+rVV10": 11.0, "rev-vdW-DF2": 10.4, "RPBE": 10.6}, "spread_in_decades": 0.6}]}, {"of": "Backwards from the path's end over the saddle.", "rates": [{"celsius": 100, "log10_per_second": {"r²SCAN+rVV10": 5.0, "rev-vdW-DF2": 4.9, "RPBE": 4.6}, "spread_in_decades": 0.1}, {"celsius": 200, "log10_per_second": {"r²SCAN+rVV10": 6.8, "rev-vdW-DF2": 6.7, "RPBE": 6.5}, "spread_in_decades": 0.1}, {"celsius": 300, "log10_per_second": {"r²SCAN+rVV10": 7.9, "rev-vdW-DF2": 7.8, "RPBE": 7.6}, "spread_in_decades": 0.1}, {"celsius": 400, "log10_per_second": {"r²SCAN+rVV10": 8.7, "rev-vdW-DF2": 8.6, "RPBE": 8.5}, "spread_in_decades": 0.1}]}]}, "notes": ["A separate search over sites and conformers found no product of this equation alone that lies more than 0.05 eV below this path's.", "In rev-vdW-DF2 the atoms' moments differ much from r²SCAN+rVV10's in the surface before the step.", "In RPBE the atoms' moments differ much from r²SCAN+rVV10's in the surface before the step."], "states": {"about": "All of these are r²SCAN+rVV10's, unless a key names another method. An atom's number is its place in the cell, and a bonded neighbour is any atom within about 1.3 times the sum of the covalent radii, which at a saddle can be a mere contact. Energies count from the surface before the step, with any arriving gas far away. An imaginary wavenumber is from DFT's curvature along a direction that the optimiser's model gave, so its size is a lower limit. Stiff vibrations are the harmonic ones above 1300 cm⁻¹, of the atoms around the reacting bonds alone. Atoms' moments are Hirshfeld's. A d band's centre is taken from 10 eV below the Fermi level to 5 eV above. The dipole is the whole cell's, and is positive where its positive end is on top.", "in_order": [{"state": "the surface before the step", "is": "a minimum", "energy_eV": 0.0, "lengths_Å": {"Co65–C78": 1.89, "C78–Pt60": 3.47}, "stiff_vibrations_per_cm": [1863], "bonded_neighbours_Å": {"Pt60": "Co65 2.56, 9 Pt at 2.78 to 2.82", "Co65": "C78 1.89, C70 2.06, C66 2.06, C69 2.10, C67 2.12, C68 2.13, Pt61 2.51, Pt60 2.56, Pt57 2.64", "C78": "O79 1.17, Co65 1.89, Pt57 1.97"}, "bader_charges_e": {"Pt60": -0.14, "Co65": 0.72, "C78": 0.91}, "moments_muB": {"cell": 1.65, "Pt60": -0.02, "Co65": 0.8, "C78": -0.01}, "work_function_eV": 4.99, "d_band_centres_from_the_fermi_level_eV": {"Pt60": -2.6, "Co65": -1.5}, "dipole_e_Å": 0.48}, {"state": "the path's start", "is": "a minimum", "energy_eV": 0.0, "lengths_Å": {"Co65–C78": 1.89, "C78–Pt60": 3.46}}, {"state": "the saddle", "is": "a saddle", "energy_eV": 0.27, "lengths_Å": {"Co65–C78": 2.57, "C78–Pt60": 3.84}, "imaginary_wavenumber_per_cm": 129, "stiff_vibrations_per_cm": [2035], "bonded_neighbours_Å": {"Pt60": "Co65 2.45, 9 Pt at 2.76 to 2.83", "Co65": "C68 2.05, C69 2.06, C67 2.06, C70 2.07, C66 2.07, Pt61 2.44, Pt60 2.45, Pt57 2.67", "C78": "O79 1.15, Pt57 1.84"}, "bader_charges_e": {"Pt60": -0.16, "Co65": 0.71, "C78": 1.07}, "moments_muB": {"cell": 0.91, "Pt60": -0.01, "Co65": 0.5, "C78": 0.0}, "work_function_eV": 4.9, "dipole_e_Å": 0.53}, {"state": "the path's end", "is": "a minimum", "energy_eV": -0.32, "lengths_Å": {"Co65–C78": 3.61, "C78–Pt60": 4.55}, "stiff_vibrations_per_cm": [1763], "bonded_neighbours_Å": {"Pt60": "Co65 2.43, 9 Pt at 2.74 to 2.81", "Co65": "C68 2.04, C70 2.04, C66 2.04, C69 2.04, C67 2.05, Pt61 2.42, Pt60 2.43, Pt57 2.54", "C78": "O79 1.18, Pt58 2.07, Pt53 2.08, Pt57 2.13"}, "bader_charges_e": {"Pt60": -0.15, "Co65": 0.72, "C78": 0.89}, "moments_muB": {"cell": 0.95, "Pt60": 0.0, "Co65": 0.37, "C78": 0.0}, "work_function_eV": 5.12, "dipole_e_Å": 0.4, "other_bonds_since_the_reactants": "Pt53–C78 and Pt58–C78 formed"}]}, "structures": {"about": "Positions in Å of the reacting groups and the atoms that hold them, with the vacuum along +z. The slab is periodic in its plane, so two bonded atoms may be printed a cell apart. The minima and saddles are r²SCAN+rVV10's.", "the path's start": "Pt53 2.69 6.42 12.78; Pt57 5.47 6.44 12.94; Pt58 4.14 8.84 12.78; Pt60 6.91 4.03 12.84; Co65 7.09 5.59 14.84; C78 5.35 6.32 14.91; O79 4.53 6.61 15.70", "the saddle": "Pt53 2.68 6.41 12.77; Pt57 5.50 6.43 13.03; Pt58 4.15 8.86 12.76; Pt60 6.93 4.00 12.83; Co65 7.28 5.45 14.77; C78 5.04 6.71 14.79; O79 4.56 7.00 15.80", "the path's end": "Pt53 2.73 6.39 12.90; Pt57 5.54 6.40 13.00; Pt58 4.18 8.82 12.89; Pt60 6.91 4.02 12.81; Co65 7.17 5.49 14.73; C78 4.05 7.26 14.25; O79 3.99 7.30 15.43"}, "notes_on_the_results": {"doubts": ["The search met a form of the surface 0.18 eV below the one that it began from, and energies count from the lower. A state that doesn't share that form may be too high by about as much.", "The program warned of the electronic state or energy of the saddle (unconfirmed state).", "The program warned of the electronic state or energy of the path's end (unconfirmed state)."]}, "run_times": ["search for the lowest product with the learned potential PET-MAD and D3(BJ), 2 runs (79 atoms): 264 to 351 s each on 16 vCPUs (AMD EPYC).", "first guesses at the step's saddles with the learned potential PET-MAD and D3(BJ), 2 runs (79 atoms): 275 to 339 s each on 16 vCPUs (AMD EPYC, Intel Xeon).", "relaxations with a learned potential, and not DFT, 2 runs (79 atoms): 18 to 58 s each on one shared H100.", "checks of the proposed structures with the learned potential PET-MAD and D3(BJ), 3 runs (79 atoms): 20 to 161 s each on 8 vCPUs (AMD EPYC, Intel Xeon).", "r²SCAN+rVV10 relaxation in our DFT code, with the learned potential PET-MAD choosing the steps, 5 runs (64 to 79 atoms): 84 to 211 s each on 16 vCPUs (AMD EPYC).", "r²SCAN+rVV10 single point in our DFT code, with a search for lower electronic states, 5 runs (64 to 79 atoms): 1,506 to 6,182 s each on 16 vCPUs (AMD EPYC, Intel Xeon).", "r²SCAN+rVV10 relaxation of a molecule in our DFT code, with the learned potential PET-MAD choosing the steps (15 atoms): 84 s on 8 vCPUs (AMD EPYC).", "r²SCAN+rVV10 single point of a molecule in our DFT code, with a search for lower electronic states (15 atoms): 60 s on 8 vCPUs (AMD EPYC).", "search for the step's paths with the learned potential PET-MAD and D3(BJ) (79 atoms): 1,273 s on 16 vCPUs (AMD EPYC).", "searches for saddles and their ends with a learned potential, and not DFT, 3 runs (79 atoms): 10 to 63 s each on one shared H100.", "turning groups about their bonds, with no energies: 1 s on 4 vCPUs (AMD EPYC).", "r²SCAN+rVV10 relaxation in our DFT code, with the learned potential PET-MAD choosing the steps, 6 runs (79 atoms): 1,413 to 3,193 s each on 32 vCPUs (AMD EPYC, Intel Xeon).", "r²SCAN+rVV10 single point in our DFT code, with a search for lower electronic states, 9 runs (79 atoms): 1,120 to 2,408 s each on 32 vCPUs (AMD EPYC, Intel Xeon).", "r²SCAN+rVV10 search for saddles and their ends in our DFT code, with the learned potential PET-MAD choosing the steps (79 atoms): 17,140 s on 32 vCPUs (AMD EPYC).", "rev-vdW-DF2 single point in our DFT code, with a search for lower electronic states (79 atoms): 226 s on 32 vCPUs (AMD EPYC).", "RPBE single point in our DFT code, with a search for lower electronic states (79 atoms): 484 s on 32 vCPUs (Intel Xeon).", "rev-vdW-DF2 single points on 2 structures in our DFT code, with a search for lower electronic states (79 atoms): 530 s on 32 vCPUs (Intel Xeon).", "RPBE single points on 2 structures in our DFT code, with a search for lower electronic states (79 atoms): 800 s on 32 vCPUs (Intel Xeon).", "r²SCAN+rVV10 force constants by finite differences in our DFT code, 3 runs (79 atoms): 1,468 to 3,808 s each on 32 vCPUs (AMD EPYC, Intel Xeon)."]}